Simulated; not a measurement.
{"formula": "V3Co", "space_group": "Pm-3n", "property": "lattice thermal conductivity", "of": {"temperature_K": 300}, "method": {"name": "the phonons' Boltzmann equation with three-phonon, four-phonon and isotope scattering but none by electrons, and wave-like tunnelling between branches, on forces from r²SCAN", "program": "The DFT code, phono3py 4.13 and FourPhonon 1.3, with our own scripts for the force constants", "known_error": "In our test on six metals, against the lattice's part in published calculations that have the electrons' scattering, three came within 15% and three were about 2 to 4 times too high, and four carbides and nitrides that we checked for their high values were 4 to 9 times too high."}, "notes": ["The conductivity is a mean over directions, for the perfect lattice as it is at 0 K, whether or not that survives to this temperature.", "The force constants were fitted to the forces in 62 randomly displaced supercells, without the long-range forces of Born charges, which need a gap.", "In r²SCAN the crystal has no gap, or one of under 0.1 eV. Heat that electrons carry, which is most of a good metal's, is left out, and so is their scattering of phonons. In our test, InAs, InSb and black phosphorus, whose calculated gaps are under 0.1 eV, came within 13% of their measured conductivities. Cu, TiC and θ-TaN came within 15% of the lattice's part in published calculations that have that scattering, but W was 4 times as high. Al was about 2 to 3.5 times as high as published even without it.", "The strongest bonds set the cubic forces' share, which says little of a loosely held atom.", "The carriers' medians are weighted by the heat that each mode carries, and that of the free path needn't be the product of the other two. These medians follow whichever modes still carry the heat, so more scattering can raise them.", "Branches are counted from the lowest at each wavevector.", "The phonons' mesh has 1,331 wavevectors, and a listed mode's share of the heat is that of all its equivalent wavevectors together. The modes nearest Γ also stand for the longer waves that the mesh misses, so their shares, and those of the lowest frequencies, depend on the mesh.", "Tunnelling between branches is in the conductivity, and is left out of the shares of the heat and of the medians. Tunnelling isn't calculated again for any figure in grains, with one isotope or without four-phonon scattering.", "The grains' walls are taken to scatter every phonon.", "The heat capacity and the diffusivity too are the vibrations' alone.", "The supercells' electrons are smeared by 0.2 eV, which weakens any anomaly that comes from the Fermi surface.", "Wavevectors q are in the reciprocal axes of the conventional cell."], "caution": "Some of these results are doubtful; see the notes after them.", "values": {"conductivity_W_per_m_K": 87, "isotopically_pure_conductivity_W_per_m_K": 87, "conductivity_in_100_nm_grains_W_per_m_K": 45, "lattice_thermal_diffusivity_mm2_per_s": 29, "isochoric_heat_capacity_MJ_per_m3_K": 3.03, "heat_carriers": {"median_free_path_nm": 76, "median_speed_km_per_s": 2.3, "median_lifetime_ps": 36, "percent_of_heat_capacity_that_carries_half_the_heat": 12}, "frequency_below_which_heat_is_carried_cm-1": {"50%": 175, "90%": 265}, "percent_of_heat_by_frequency_cm-1": {"0 to 50": 8, "50 to 100": 14, "100 to 150": 18, "150 to 200": 23, "200 to 250": 22, "250 to 300": 11, "over 300": 4}, "percent_of_heat_by_branch": {"1": 16, "2": 14, "3": 17, "4": 4, "5": 3, "6": 4, "7 to 24": 43}, "modes_that_carry_the_most_heat": [{"branch": 3, "at": "q = (1/11, 0, 0)", "equivalent_wavevectors": 6, "frequency_cm-1": 50, "speed_km_per_s": 7.6, "lifetime_ps": 95, "percent_of_heat": 2.2}, {"branch": 3, "at": "q = (1/11, 1/11, 0)", "equivalent_wavevectors": 12, "frequency_cm-1": 66, "speed_km_per_s": 7.0, "lifetime_ps": 61, "percent_of_heat": 2.1}, {"branch": 1, "at": "q = (1/11, 1/11, 0)", "equivalent_wavevectors": 12, "frequency_cm-1": 34, "speed_km_per_s": 3.6, "lifetime_ps": 190, "percent_of_heat": 1.7}, {"branch": 2, "at": "q = (1/11, 0, 0)", "equivalent_wavevectors": 6, "frequency_cm-1": 24, "speed_km_per_s": 3.7, "lifetime_ps": 300, "percent_of_heat": 1.7}, {"branch": 1, "at": "q = (1/11, 0, 0)", "equivalent_wavevectors": 6, "frequency_cm-1": 24, "speed_km_per_s": 3.7, "lifetime_ps": 300, "percent_of_heat": 1.7}, {"branch": 3, "at": "q = (2/11, 1/11, 0)", "equivalent_wavevectors": 24, "frequency_cm-1": 106, "speed_km_per_s": 6.9, "lifetime_ps": 25, "percent_of_heat": 1.4}, {"branch": 3, "at": "q = (2/11, 1/11, 1/11)", "equivalent_wavevectors": 24, "frequency_cm-1": 113, "speed_km_per_s": 6.6, "lifetime_ps": 25, "percent_of_heat": 1.2}, {"branch": 1, "at": "q = (2/11, 1/11, 0)", "equivalent_wavevectors": 24, "frequency_cm-1": 53, "speed_km_per_s": 3.6, "lifetime_ps": 85, "percent_of_heat": 1.2}], "heat_capacity_weighted_anharmonic_linewidth_percent_of_frequency": 0.11, "cubic_forces_at_classical_thermal_displacements_percent_of_harmonic": 9, "four_phonon_percent_of_heat_carrying_phonons_scattering": 12, "tunnelling_percent_of_conductivity": 1}, "structure": {"cell": {"a": 4.616}, "sites": [["V", "6c", 0.25, 0, 0.5], ["Co", "2a", 0, 0, 0]], "relaxed_in": "r²SCAN", "starting_structure": "a calculated one from the Materials Project"}, "ground_state": {"method": "r²SCAN", "program": "dft", "energy_above_hull_meV_per_atom": 0, "magnetic_order": "none"}, "notes_on_the_results": {"notes": ["Its phonons live so long that scattering by electrons, which is left out, may well dominate. So the conductivity may be several times too high, and fall too fast with temperature.", "The conductivity would be 18% higher without four-phonon scattering, and 8% lower in the relaxation-time approximation.", "Our own correction for the longest sound waves, which phono3py's mesh samples poorly, gives 5% of the conductivity.", "A separate calculation of its harmonic spectrum, by frozen waves, found no imaginary mode at its own wavevectors."]}, "run_times": {"this_property": ["Drawing of randomly displaced supercells: 1 s on 4 vCPUs (Intel Xeon).", "r²SCAN single point, 66 runs: from 17 s (24 atoms, 48 k-points) to 3.8 min (40 atoms, 54 k-points) on 16 vCPUs, summing to 75 min.", "phono3py and FourPhonon, phonon Boltzmann transport with three-phonon scattering and randomly sampled four-phonon processes, after a fit of force constants to given forces (8 atoms, 1,331 three-phonon q-points): 55 s on 16 vCPUs (AMD EPYC).", "Together these used 20 vCPU-hours."]}}